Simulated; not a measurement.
{"formula": "Sb2(SO4)3", "space_group": "P2_1/c", "property": "point defect", "of": {"defect": "Cl on O's site", "site": ["O", "4e", 0.0948, 0.5537, 0.2387]}, "method": {"name": "r²SCAN supercell at one k-point, searched from several starting structures in PBEsol, relaxed in VASP, given its energies by single points in our DFT code, corrected for its size, and set against HSE06's band edges", "program": "VASP 6.6.1 for the supercells' structures, with our DFT code for their energies, our DFT code for the band edges and the permittivity, and pydefect 0.10.1 for the correction", "known_error": "Twenty donors' levels were 0.15 eV from measured ones on average, but the seven deeper than 0.1 eV were 0.4 off and the worst 1.4; formation energies were 0.5 eV off for Schottky and Frenkel pairs, nearly all in halides, and a like calculation of neutral oxygen vacancies was 0.8 eV off. All those tests but the oxygen vacancies' had VASP's energies for the supercells, and not our DFT code's. The cells weren't relaxed again in our DFT code, which would usually change the energies only slightly."}, "notes": ["The remaining notes are on the crystal's structure and ground state.", "The gap in r²SCAN is typically 20 to 30% too narrow, by our tests.", "With spin–orbit coupling a gap in r²SCAN is usually too narrow, so it needn't be nearer the real one than the gap without."], "caution": "Some of these results are doubtful; see the notes after them.", "structure": {"cell": {"a": 13.169, "b": 4.822, "c": 17.804, "beta": 126.43}, "sites": [["Sb", "4e", 0.1223, 0.1969, 0.4429], ["Sb", "4e", 0.3487, 0.0552, 0.7793], ["S", "4e", 0.1625, 0.6297, 0.6091], ["S", "4e", 0.1779, 0.6759, 0.3306], ["S", "4e", 0.4419, 0.0574, 0.6123], ["O", "4e", 0.0524, 0.5058, 0.5981], ["O", "4e", 0.0948, 0.5537, 0.2387], ["O", "4e", 0.1551, 0.5606, 0.3989], ["O", "4e", 0.1361, 0.5912, 0.0705], ["O", "4e", 0.1702, 0.5248, 0.8338], ["O", "4e", 0.2072, 0.057, 0.0666], ["O", "4e", 0.2712, 0.641, 0.7112], ["O", "4e", 0.3128, 0.5882, 0.3714], ["O", "4e", 0.3184, 0.0663, 0.5193], ["O", "4e", 0.4339, 0.5474, 0.1851], ["O", "4e", 0.4701, 0.1115, 0.3938], ["O", "4e", 0.4849, 0.1422, 0.1313]], "relaxed_in": "r²SCAN", "starting_structure": "a calculated one from the Open Quantum Materials Database"}, "values": {"host_band_gap_eV": 5.58, "stable_charges": [1, -1], "transition_levels": [{"charges": "+1/-1", "above_valence_band_eV": 2.7, "below_conduction_band_eV": 2.88}], "formation_energy_with_fermi_level_at_valence_band_top_eV": {"+1": -0.79, "-1": 4.61}, "formation_energy_with_fermi_level_in_mid_gap_eV": 1.82, "growth_for_these_energies": {"favours_the_defect": "most", "chemical_potentials_from_elements_at_0_K_eV": {"Cl": -1.2, "O": -1.73}, "in_equilibrium_with": ["Cl₂ gas at 1000 K and 1 bar", "elemental S", "solid Sb₂O(SO₄)₂ from the Materials Project"]}}, "ground_state": {"method": "r²SCAN", "program": "our DFT code", "energy_above_hull_meV_per_atom": 0, "magnetic_order": "none"}, "notes_on_the_results": {"notes": ["Charges from +1 to −1 were calculated, in a supercell of 136 atoms whose images lie 9.6 Å apart. There, at one mean-value k-point, away from Γ, VASP relaxed 13 defect structures with PBEsol, and then, with r²SCAN, the best at each charge that the defect held. A relaxation stops, often at its first step in the second functional, once it is predicted to gain under 4 meV more in the first or 8 meV in the second, and that gain is counted. One that runs out of steps may have up to 50 meV left. The size correction (after Kumagai and Oba) uses a static permittivity of 17 to 26 by axis. Of three sites it is on the one that is lowest at a charge of +1, by 0.13 and 0.46 eV in PBEsol. Its other charges were started only there, and on another site its levels may differ. Of the twelve sites that O has, only three were calculated.", "Aligned by the mean electrostatic potential, HSE06's valence-band top lies 0.58 eV below r²SCAN's, and its conduction-band bottom 0.33 eV above r²SCAN's, whose gap is 4.67 eV with the supercell's settings. These values leave out spin–orbit coupling, which narrows the ground state's gap by 0.11 eV. Unless it is said below, a deep level stays put while those edges move, so its depth changes by that edge's shift.", "The formation energies and levels are from single points in our DFT code with r²SCAN, at the same k-point, on the structures that VASP relaxed: the perfect cell's and the defect's at charges of +1, 0 and −1, and also as the trapped hole distorts it. The elements' energies are our DFT code's too, as the chemical potentials are. The structures, the spins, the orbitals that decide which states count and the relaxation that follows a capture are VASP's. So are r²SCAN's own gap and band edges above.", "The level (+1/−1) takes more than one electron at once (negative U), and there the charge 0 lies 0.30 eV higher with its hole self-trapped (and its self-interaction taken out).", "At a charge of +1, it has 1 S at 2.03 Å, where O had 1 S at 1.45 Å, and lies 0.6 Å off the site. At a charge of −1, it has 2 Sb at 2.59 to 2.70 Å and 9 O at 2.87 to 3.15 Å, where O had 1 S at 1.45 Å and 6 O at 2.41 to 3.10 Å (of which 1 S is now 3.37 Å away), and lies 0.8 Å off the site, and one S atom has moved 1.4 Å away from the defect's site.", "The following capture's numbers are only for information, and aren't settled, since one of its two states is never stable. At a charge of 0 the defect can capture an electron from the conduction-band bottom, which frees 3.18 eV. The atoms then move, by 6.4 amu^½ Å in mass-weighted distance, and give 1.58 eV to phonons, so the emission peaks at 1.60 eV. Of that relaxation, 0.39 eV is the correction for the cell's size, mostly for the ions' polarisation beyond it. The motion and its forces are only those within the cell. By the forces that set off that motion, the phonons' mean energy is 80 meV, and so the Huang–Rhys factor is 20. That makes the band 0.84 eV wide at half its height in the cold, and 0.87 eV at 300 K. The two states' parabolas cross 0.41 eV up, which is the classical barrier to capture without light. Any error in HSE06's gap passes into these energies. This capture is at the level (0/−1), 2.40 eV above the valence-band top and 3.18 eV below the conduction-band bottom. That isn't among the levels above, since the state at a charge of 0 misses being stable by 0.30 eV where it comes nearest. In that state the hole traps itself. 33% of its orbital is on one S, with 51% in all on three O and 6% on one Sb nearby. The S's 3 bonds to O, of 1.52 to 1.57 Å, shorten by between 0.03 and 0.07 Å. At one O, the angle between its two bonds closes from 111° to 99°. A bond breaks between one O and one Sb, which part from 2.31 to 3.03 Å.", "With the Fermi level at the valence-band top, the formation energy is 2.21 eV at a charge of 0. By these runs that charge is never stable.", "Cl₂ and O₂ are taken as no richer than at 1000 K and 1 bar, and all else is at 0 K. With the Fermi level less than 0.79 eV above the valence-band top, or less than 0.97 eV below the conduction-band bottom, its energy is below zero, so it would form until it had pushed the Fermi level back. The supercell's shape and volume were held, and the strain around this Cl reaches its images, so the formation energies may be too high or too low.", "Only the nearest neighbours are listed, so longer bonds may be left out. HSE06 often makes so wide a gap too narrow, by a few tenths of an eV or, in the widest, by over 2 eV, so levels may lie further from one edge or both than is given, and one just inside the true gap may be missed. The edges' error also passes into the formation energies of charged states, and of those with a shallow or localised carrier.", "The remaining notes are on the crystal's structure and ground state.", "The ground state's band edges weren't searched for again with spin–orbit coupling, so its gap with that may be too wide."]}, "run_times": {"this_property": ["Our DFT code, r²SCAN single point (68 atoms, 12 k-points): 13 s on 16 vCPUs (AMD EPYC).", "Our DFT code, HSE06 single point with band energies (68 atoms, 8 k-points, bands at 1 k-point): 5.2 min on 32 vCPUs (AMD EPYC).", "Our DFT code, r²SCAN single point with band energies (68 atoms, 30 k-points, bands at 4 k-points): 21 s on 16 vCPUs (AMD EPYC).", "Our DFT code, r²SCAN DFPT Γ-point phonons, permittivity and Born charges with their ground state (68 atoms, 12 k-points, further k-points of its own for the field's response): 7.2 min on 16 vCPUs (AMD EPYC).", "pydefect, finite-size charge corrections, 17 runs: 2 to 5 s each on 4 vCPUs, summing to 48 s.", "Our DFT code, r²SCAN single point, 5 runs (136 atoms, 1 k-point): from 75 s to 4.2 min (charged cell) on 4 vCPUs (Intel Xeon), summing to 12 min.", "Our DFT code, r²SCAN single point with band energies (68 atoms, 30 k-points, bands at 12 k-points): 4.8 min on 4 vCPUs (Intel Xeon).", "Its runs, timed or not, include those on the perfect crystal, and any on an element, but not those behind its hull of competing phases."]}}